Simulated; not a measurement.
{"guest": "N", "face": "Ir(211)", "about": "N on the face and between the atoms under it. That bears on whether it gathers at the face of a growing film of Ir, or is buried in it. The face was cut from the crystal with a = 3.86 Å. It has (111) terraces three atoms wide, between (100) steps.", "coverage": "4 N atoms in the cell, or 5.5 on each nm². One goes under the face while the others stay on their sites.", "method": "Plane-wave PAW DFT in VASP 6.6.1, with its usual datasets at 450 eV. rev-vdW-DF2 made the structures, from the proposals of the learned potential PET-MAD. RPBE, BEEF-vdW and r²SCAN+rVV10 are single points on those, with all lengths scaled to each one's own lattice. The face is an ideal one, in a small cell with no other defect, and energies are electronic unless they say otherwise. The slab is Ir56, 10.1 Å thick with its lowest 16 atoms held, in a cell of 0.73 nm² by 23.7 Å. Its k-mesh is 3×3 for structures and 4×4 shifted for energies, which are extrapolated from a Gaussian smearing of 0.2 eV, and have a dipole correction. The slab's runs have no spin, and each state was tested for a magnet from one start in rev-vdW-DF2. Against rev-vdW-DF2's, lengths are +0.7% in RPBE, +0.6% in BEEF-vdW, -0.4% in r²SCAN+rVV10. A depth is measured from the surface that a ball of radius 4 Å traces as it rolls over the film's nuclei. An atom is on the face where that is negative, shallow down to 2.15 Å, and deep from there to 4.3 Å.", "search": "PET-MAD relaxed 64 layers on the lone atom's sites, and DFT 3 of them. The layer is the lowest whose atoms all stay apart and on the face. The atom that goes under is PET-MAD's most weakly bound, among those whose removal moves no other by over 0.9 Å, if there are any. PET-MAD relaxed 480 starts of that atom, on the face and under it, and found 75 minima that leave the other atoms on their sites. DFT relaxed the lowest few of each zone, and also started in up to three shallow holes where PET-MAD has no minimum. A zone's state is the lowest that ended there. Any structure in which whole planes of the film had slid was set aside, even if lower, since these values are for the unfaulted film. PET-MAD then tried 96 bands between near minima, and 48 pushes of the atom. A top is the highest saddle that DFT converged on the lowest route that was found between two states, and was followed down on both sides. A route may begin at any site on the face whose depth is less than −0.8 Å, since moves along the face are taken to be easier. A lower state or route may exist, and a hop this near the face needn't have the bulk's barrier. Last, as a test, each buried state with a film atom over 0.6 Å off its clean site was shaken at random, by about 0.08 Å an atom, and relaxed again. One such shake can miss an unstable state.", "known_errors": ["Our check against measurements, mostly quoted ones, had only lone atoms in pure metals, with no halogen and only two on a lattice site. It added the interstitials' zero-point energies. For the deepest H's energy against the enthalpy of solution in the bulk, in 14 cases (H), rev-vdW-DF2 was off by a mean 0.11 eV (24% of their mean size), and by 21% in the changes between them, which met our mark. The first figure is 42% in RPBE, 52% in BEEF-vdW and 23% in r²SCAN+rVV10. For the face's state against the deepest, beside the enthalpy of segregation, in 15 cases (C, S, Si and H), rev-vdW-DF2 was off by a mean 0.29 eV (23% of their mean size), and by 56% in the changes between them, which missed our mark. The first figure is 25% in RPBE, 25% in BEEF-vdW and 30% in r²SCAN+rVV10. Those on a lattice site were off by 0.70 eV (50%) and 0.75 eV (79%), against measurements that we had marked beforehand as weak.", "For the barriers against measured ones, most of which are of diffusion in the bulk and were set beside the inner hop's, in 15 cases (C, H, N and O), rev-vdW-DF2 was off by a mean 0.24 eV (18% of their mean size), and by 34% in the changes between them, which missed our mark. The first figure is 17% in RPBE, 19% in BEEF-vdW and 19% in r²SCAN+rVV10.", "In random samples, the differences between a case's states and tops moved by a mean 0.01 eV (1% of their mean size) and at most 0.10 eV, in 174 cases, with two more k-points each way in rev-vdW-DF2. Lone atoms' formation energies then moved by a mean 0.01 eV (1% of their mean size) and at most 0.14 eV, in 171 cases. The Bader charges' grid wasn't tested.", "Our DFT code, a second code with its own datasets, differed on the energies between states and tops by a mean 0.02 eV (1% of their mean size) and at most 0.14 eV, in 122 cases, and in r²SCAN+rVV10 by a mean 0.02 eV (1% of their mean size) and at most 0.15 eV, in 122 cases. It didn't repeat the formation energies.", "On lattice sites, a larger slab moved those differences in rev-vdW-DF2 by a mean 0.11 eV (13% of their mean size) and at most 0.53 eV, in 18 cases, and the formation energies by a mean 0.09 eV (5% of their mean size) and at most 0.59 eV, in 20 cases.", "Between the atoms, a larger slab moved those differences in rev-vdW-DF2 by a mean 0.08 eV (4% of their mean size) and at most 0.37 eV, in 9 cases, and the formation energies by a mean 0.05 eV (4% of their mean size) and at most 0.20 eV, in 9 cases.", "With three times the starts, on the same potential, 1 of 119 states and 1 of 15 tops were new or over 0.05 eV lower."], "states": {"on the face": {"mean_formation_energy_eV": {"from": "NH3 less 3/2 H2, in the gas", "rev-vdW-DF2": 0.61, "RPBE": 0.9, "BEEF-vdW": 0.74, "r²SCAN+rVV10": 0.72, "range": "0.29 eV, 39% of their mean size", "signs": "agree"}, "in_rev-vdW-DF2": {"depth_Å": -1.52, "height_over_the_clean_face's_outermost_atoms_Å": 1.33, "nearest_neighbours_Å": {"Ir": [1.86, 1.86]}, "nearest_other_guest_Å": 3.32, "bader_charge_e": -0.57, "largest_move_of_a_film_atom_Å": 0.26, "strain_energy_of_the_film_without_its_guests_on_the_structures_mesh_eV": 1.54, "wavenumbers_cm-1": "148 532 694", "it_and_its_neighbours_Å": "N 0.00 0.00 1.33; Ir 0.35 1.44 0.20; Ir -1.34 -0.63 0.20; N -3.15 -0.96 0.87; N -3.45 -4.23 1.33; N 0.31 3.27 0.87"}}, "shallow": {"energy_over_that_on_the_face_eV": {"rev-vdW-DF2": 1.7, "RPBE": 1.82, "BEEF-vdW": 1.73, "r²SCAN+rVV10": 1.73, "range": "0.12 eV, 7% of their mean size", "signs": "agree"}, "in_rev-vdW-DF2": {"depth_Å": 0.51, "height_over_the_clean_face's_outermost_atoms_Å": -0.91, "nearest_neighbours_Å": {"Ir": [1.93, 1.94, 1.99, 2.01]}, "nearest_other_guest_Å": 2.87, "bader_charge_e": -0.78, "largest_move_of_a_film_atom_Å": 0.86, "strain_energy_of_the_film_without_its_guests_on_the_structures_mesh_eV": 2.83, "wavenumbers_cm-1": "513 562 751", "it_and_its_neighbours_Å": "N 0.00 0.00 -0.91; Ir 1.45 -1.17 -1.41; Ir -0.72 0.62 0.78; Ir -1.28 -0.75 -2.23; Ir 0.53 1.47 -2.16; N 1.46 4.29 0.90; N 0.89 1.23 1.53; N -2.52 -0.12 1.12"}}, "deep": {"energy_over_that_on_the_face_eV": {"rev-vdW-DF2": 2.52, "RPBE": 2.66, "BEEF-vdW": 2.57, "r²SCAN+rVV10": 2.6, "range": "0.14 eV, 5% of their mean size", "signs": "agree"}, "in_rev-vdW-DF2": {"depth_Å": 2.5, "height_over_the_clean_face's_outermost_atoms_Å": -2.97, "nearest_neighbours_Å": {"Ir": [1.91, 1.92, 1.92, 1.93]}, "nearest_other_guest_Å": 4.24, "bader_charge_e": -0.81, "largest_move_of_a_film_atom_Å": 0.43, "strain_energy_of_the_film_without_its_guests_on_the_structures_mesh_eV": 3.02, "wavenumbers_cm-1": "677 714 731", "it_and_its_neighbours_Å": "N 0.00 0.00 -2.97; Ir -0.51 -1.61 -2.08; Ir 1.42 0.82 -1.97; Ir 0.43 -0.38 -4.80; Ir -1.51 1.21 -3.00; N 2.17 3.55 0.97; N 1.72 0.30 1.53; N -1.33 -0.80 0.97"}}}, "barriers": {"rates": "By transition-state theory for one atom, at kT/h over the highest in free energy of the top and the two states, with no tunnelling or count of equivalent paths. Only that atom vibrates, harmonically and as in rev-vdW-DF2, with modes under 50 cm⁻¹ raised to that. At a top it has the two modes across its own motion.", "°C": [200, 300, 400], "from the face to the shallow state": {"route": "PET-MAD's route has 3 saddles, of which DFT tried the highest 3. DFT tried the tops of 2 routes.", "inward": {"barrier_eV": {"rev-vdW-DF2": 2.06, "RPBE": 2.17, "BEEF-vdW": 2.09, "r²SCAN+rVV10": 2.13, "range": "0.11 eV, 5% of their mean size"}, "rev-vdW-DF2_zero_point_change_to_the_top_eV": -0.01, "rev-vdW-DF2_prefactor_at_300_°C_per_s": "3.8e+12", "log10_rate_constant_per_s": {"rev-vdW-DF2": [-9.2, -5.4, -2.7], "RPBE": [-10.5, -6.4, -3.6], "BEEF-vdW": [-9.6, -5.7, -3.0], "r²SCAN+rVV10": [-10.1, -6.1, -3.3], "range": [1.3, 1.0, 0.9]}}, "outward": {"barrier_eV": {"rev-vdW-DF2": 0.36, "RPBE": 0.35, "BEEF-vdW": 0.36, "r²SCAN+rVV10": 0.4, "range": "0.05 eV, 14% of their mean size"}, "rev-vdW-DF2_zero_point_change_to_the_top_eV": -0.04, "rev-vdW-DF2_prefactor_at_300_°C_per_s": "9.4e+12", "log10_rate_constant_per_s": {"rev-vdW-DF2": [9.5, 10.1, 10.6], "RPBE": [9.6, 10.2, 10.7], "BEEF-vdW": [9.5, 10.1, 10.6], "r²SCAN+rVV10": [9.1, 9.8, 10.3], "range": [0.5, 0.4, 0.4]}}, "top_in_rev-vdW-DF2": {"depth_Å": 0.06, "height_over_the_clean_face's_outermost_atoms_Å": -0.56, "nearest_neighbours_Å": {"Ir": [1.9, 1.92, 2.02]}, "nearest_other_guest_Å": 2.91, "bader_charge_e": -0.74, "largest_move_of_a_film_atom_Å": 0.97, "strain_energy_of_the_film_without_its_guests_on_the_structures_mesh_eV": 2.74, "wavenumbers_cm-1": "471 762", "it_and_its_neighbours_Å": "N 0.00 0.00 -0.56; Ir -0.64 1.12 0.84; Ir 1.53 -0.75 -1.43; Ir -1.11 -0.35 -2.21; N 1.57 4.67 0.87; N 1.00 1.70 1.58; N -2.42 0.25 1.09"}, "minima_on_its_two_sides_in_rev-vdW-DF2": {"outer": {"is": "on the face", "depth_Å": -0.35, "eV_against_the_top_on_the_structures_mesh": -0.32}, "inner": {"is": "shallow", "depth_Å": 0.51, "eV_against_the_top_on_the_structures_mesh": -0.35}}}, "from the shallow state to the deep state": {"route": "PET-MAD's route has 2 saddles, of which DFT tried the highest 1. DFT tried the tops of 3 routes.", "inward": {"barrier_eV": {"rev-vdW-DF2": 2.47, "RPBE": 2.42, "BEEF-vdW": 2.38, "r²SCAN+rVV10": 2.63, "range": "0.25 eV, 10% of their mean size"}, "rev-vdW-DF2_zero_point_change_to_the_top_eV": -0.02, "rev-vdW-DF2_prefactor_at_300_°C_per_s": "7.8e+12", "log10_rate_constant_per_s": {"rev-vdW-DF2": [-13.3, -8.7, -5.4], "RPBE": [-12.7, -8.2, -5.0], "BEEF-vdW": [-12.3, -7.9, -4.8], "r²SCAN+rVV10": [-15.0, -10.1, -6.7], "range": [2.7, 2.2, 1.9]}}, "outward": {"barrier_eV": {"rev-vdW-DF2": 1.64, "RPBE": 1.57, "BEEF-vdW": 1.54, "r²SCAN+rVV10": 1.77, "range": "0.23 eV, 14% of their mean size"}, "rev-vdW-DF2_zero_point_change_to_the_top_eV": -0.04, "rev-vdW-DF2_prefactor_at_300_°C_per_s": "9.6e+12", "log10_rate_constant_per_s": {"rev-vdW-DF2": [-4.2, -1.1, 1.0], "RPBE": [-3.5, -0.5, 1.5], "BEEF-vdW": [-3.1, -0.2, 1.8], "r²SCAN+rVV10": [-5.5, -2.3, 0.0], "range": [2.4, 2.1, 1.8]}}, "top_in_rev-vdW-DF2": {"depth_Å": 2.63, "height_over_the_clean_face's_outermost_atoms_Å": -3.0, "nearest_neighbours_Å": {"Ir": [1.85, 1.87, 1.92]}, "nearest_other_guest_Å": 4.49, "bader_charge_e": -0.79, "largest_move_of_a_film_atom_Å": 0.57, "strain_energy_of_the_film_without_its_guests_on_the_structures_mesh_eV": 3.34, "wavenumbers_cm-1": "652 872", "it_and_its_neighbours_Å": "N 0.00 0.00 -3.00; Ir 0.67 1.26 -1.83; Ir -0.43 -0.03 -4.82; Ir -1.21 -1.22 -2.15; N 1.48 3.91 1.00; N 0.97 0.64 1.63; N -2.06 -0.46 0.97"}, "minima_on_its_two_sides_in_rev-vdW-DF2": {"outer": {"is": "shallow", "depth_Å": 1.71, "eV_against_the_top_on_the_structures_mesh": -1.37}, "inner": {"is": "deep", "depth_Å": 2.5, "eV_against_the_top_on_the_structures_mesh": -1.61}}}}, "doubts": ["Some of these results are doubtful; see the notes after them."], "notes_on_the_results": {"doubts": ["The state on the face isn't the lowest that was found. A structure with two guests bonded lies 0.24 eV lower, in rev-vdW-DF2 on the structures' mesh, and such structures weren't sought for themselves."]}, "run_times": ["rev-vdW-DF2 single points on a crystal at several volumes in VASP (1 atoms): 359 s on 16 vCPUs (AMD EPYC).", "RPBE single points on a crystal at several volumes in VASP (1 atoms): 35 s on 16 vCPUs (AMD EPYC).", "BEEF-vdW single points on a crystal at several volumes in VASP (1 atoms): 226 s on 16 vCPUs (Intel Xeon).", "r²SCAN+rVV10 single points on a crystal at several volumes in VASP (1 atoms): 80 s on 16 vCPUs (AMD EPYC).", "a search with the learned potential PET-MAD, 9 runs (56 to 60 atoms): 15 to 6,268 s each on 16 vCPUs (AMD EPYC, Intel Xeon).", "rev-vdW-DF2 relaxation of a slab in VASP, with the learned potential PET-MAD choosing the steps, 22 runs (56 to 60 atoms): 528 to 3,055 s each on 16 vCPUs (AMD EPYC, Intel Xeon).", "rev-vdW-DF2 single point on a slab in VASP, with Bader's charges by critic2, 11 runs (56 to 60 atoms): 440 to 869 s each on 16 vCPUs (AMD EPYC, Intel Xeon).", "RPBE, BEEF-vdW and r²SCAN+rVV10 single points on a slab in VASP, 6 runs (56 to 60 atoms): 2,100 to 4,312 s each on 16 vCPUs (AMD EPYC, Intel Xeon).", "rev-vdW-DF2 test for spin in VASP (56 atoms): 1,859 s on 16 vCPUs (AMD EPYC).", "rev-vdW-DF2 test for spin, force constants of a guest, and single point without it in VASP, 6 runs (60 atoms): 2,453 to 4,653 s each on 16 vCPUs (AMD EPYC, Intel Xeon).", "rev-vdW-DF2 search for a saddle in VASP, with the learned potential PET-MAD choosing the steps, 7 runs (60 atoms): 1,831 to 4,238 s each on 16 vCPUs (AMD EPYC, Intel Xeon).", "rev-vdW-DF2 band between two minima in VASP, with the learned potential PET-MAD choosing the steps, 2 runs (60 atoms): 6,211 to 10,380 s each on 32 vCPUs (AMD EPYC, Intel Xeon).", "rev-vdW-DF2 relaxations from a saddle's two sides in VASP, with the learned potential PET-MAD choosing the steps, 2 runs (60 atoms): 3,167 to 4,710 s each on 16 vCPUs (AMD EPYC).", "rev-vdW-DF2 relaxation of a molecule, and its single points in four functionals, in VASP, 2 runs (2 to 4 atoms): 132 to 197 s each on 16 vCPUs (AMD EPYC, Intel Xeon)."]}